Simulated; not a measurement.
{"formula": "SrAu2S2", "space_group": "I4_1/amd", "property": "point defect", "of": {"defect": "S vacancy"}, "method": {"name": "r²SCAN+rVV10 supercell at one k-point, searched from several starting structures in PBEsol, corrected for its size, and set against HSE06's band edges", "program": "VASP 6.6.1, with our DFT code for the band edges and the permittivity, and pydefect 0.10.1 for the correction", "known_error": "Seven anion vacancies' levels were 0.6 eV from measured ones on average; formation energies were 0.5 eV off for Schottky and Frenkel pairs, nearly all in halides, and a like calculation of neutral oxygen vacancies was 0.8 eV off."}, "notes": ["Charges from +2 to −4 were calculated, in a supercell of 50 atoms whose images lie 11.6 Å apart. There, at one mean-value k-point, away from Γ, VASP relaxed 19 defect structures with PBEsol, and then, with r²SCAN+rVV10, the best at each charge that the defect held. A relaxation stops, often at its first step in the second functional, once it is predicted to gain under 4 meV more in the first or 8 meV in the second, and that gain is counted. One that runs out of steps may have up to 50 meV left. The size correction (after Kumagai and Oba) uses a static permittivity of 10.6 to 13.2 by axis.", "The remaining notes are on the crystal's structure and ground state.", "The gap in r²SCAN+rVV10 is typically 20 to 30% too narrow, by our tests.", "With spin–orbit coupling a gap in r²SCAN+rVV10 is usually too narrow, so it needn't be nearer the real one than the gap without."], "caution": "Some of these results are doubtful; see the notes after them.", "structure": {"origin_choice": 2, "cell": {"a": 6.139, "c": 12.59}, "sites": [["Sr", "4a", 0, 0.75, 0.125], ["Au", "8d", 0, 0, 0.5], ["S", "8e", 0, 0.25, 0.1123]], "relaxed_in": "r²SCAN+rVV10", "starting_structure": "a calculated one, made by putting other elements into a structure from the Materials Project or the Crystallography Open Database and relaxing it with the learned potential PET-OMat"}, "values": {"host_band_gap_eV": 2.43, "stable_charges": [2, 1, 0, -2], "transition_levels": [{"charges": "+2/+1", "above_valence_band_eV": 0.09, "below_conduction_band_eV": 2.34}, {"charges": "+1/0", "above_valence_band_eV": 0.2, "below_conduction_band_eV": 2.23}, {"charges": "0/-2", "above_valence_band_eV": 2.02, "below_conduction_band_eV": 0.41}], "formation_energy_with_fermi_level_at_valence_band_top_eV": {"+2": 1.51, "+1": 1.6, "0": 1.8, "-1": 4.03, "-2": 5.85, "-3": 8.62}, "formation_energy_with_fermi_level_in_mid_gap_eV": 1.8, "growth_for_these_energies": {"favours_the_defect": "most", "chemical_potentials_from_elements_at_0_K_eV": {"S": -0.18}, "in_equilibrium_with": ["the phases into which the crystal would decompose, in its place", "elemental Au", "solid AuS from our own calculations"]}, "unpaired_electrons": {"+2": 0, "+1": 1, "0": 0, "-2": 0}, "capture_of_a_carrier": {"charge_before": -2, "captures": "hole", "zero_phonon_line_eV": 1.82, "relaxation_energy_eV": 0.46, "mean_phonon_energy_meV": null, "huang_rhys_factor": null, "classical_barrier_to_nonradiative_capture_eV": null, "emission_peak_if_radiative_eV": 1.36, "emission_width_at_300_K_eV": 0.37}}, "ground_state": {"method": "r²SCAN+rVV10", "program": "our DFT code", "energy_above_hull_meV_per_atom": 6, "magnetic_order": "none"}, "notes_on_the_results": {"notes": ["Aligned by the mean electrostatic potential, HSE06's valence-band top lies 0.41 eV below r²SCAN+rVV10's, and its conduction-band bottom 0.23 eV above r²SCAN+rVV10's, whose gap is 1.79 eV with the supercell's settings. These values leave out spin–orbit coupling, which narrows the ground state's gap by 0.19 eV. Unless it is said below, a deep level stays put while those edges move, so its depth changes by that edge's shift.", "The level (0/−2) takes more than one electron at once (negative U), and there the charge −1 lies 0.21 eV higher.", "At a charge of +2, one Au atom nearby moves 1.7 Å, and then has 2 S at 2.40 to 2.57 Å and 2 Au at 2.77 to 2.92 Å, while one other Au atom moves 1.1 Å. At a charge of +1, with one unpaired electron and 41% of the atoms' spin on two Au, one Au atom nearby moves 1.9 Å, and then has 2 S at 2.45 Å and 3 Au at 2.71 to 2.88 Å, while one other Au atom moves 1.6 Å towards the site. At a charge of 0, one Au atom nearby moves 1.6 Å towards the site, and then has 3 Au at 2.58 to 2.86 Å and 3 Sr at 3.33 Å. At a charge of −2, one Au atom nearby moves 3.3 Å, into the empty site, and then has 4 Au at 2.62 to 2.93 Å and 3 Sr at 3.09 to 3.40 Å, while one other Au atom moves 1.9 Å towards the site.", "These energies put the crystal 6 meV per atom above its competing phases of other formulas, which is within the functional's error, so it is taken as level with them, which narrows the chemical potentials' range or fixes them.", "At a charge of −2 the defect can capture a hole from the valence-band top, which frees 1.82 eV. The atoms then rearrange, by 63.6 amu^½ Å in mass-weighted distance, and give 0.46 eV to phonons, so the emission peaks at 1.36 eV. Of that relaxation, 0.17 eV is the correction for the cell's size, mostly for the ions' polarisation beyond it. The motion and its forces are only those within the cell. An atom moves by 1.5 Å or more, so that distance is too long if a like site lies nearer. By the forces that set off that motion, the phonons' mean energy is 12 meV, and so the Huang–Rhys factor is 39. That makes the band 0.17 eV wide at half its height in the cold, and 0.37 eV at 300 K. The two states' parabolas cross 1.00 eV up, which is the classical barrier to capture without light. Any error in HSE06's gap passes into these energies. This capture is at the level (−1/−2), 1.82 eV above the valence-band top and 0.61 eV below the conduction-band bottom. That isn't among the levels above, since the state at a charge of −1 misses being stable by 0.21 eV where it comes nearest. In that state, with one unpaired electron and 58% of the atoms' spin on four Au, one Au atom nearby moves 1.8 Å towards the site, and then has 3 Au at 2.61 to 2.87 Å and 3 Sr at 3.18 Å. One pair of parabolas doesn't describe so long a move, so the phonons' energy, the Huang–Rhys factor and the barrier can't be trusted. In our tests in GaN, this method's emission peaks were 0.15 to 0.9 eV too low.", "That near the valence-band top, and at so high a charge, (+2/+1) may not lie in the gap at all, given the error of the correction for the cell's size.", "With the Fermi level at the valence-band top, the formation energy is 11.75 eV at a charge of −4. By these runs that charge is never stable, and in a larger cell the defect may not keep it.", "The size correction reaches 1.8 eV, so the energy at a charge of −3 is less sure. The level (+2/+1) lies inside r²SCAN's own valence band, and would leave the gap if it moved with that edge to HSE06's. The level (+1/0) lies inside r²SCAN's own valence band, and would leave the gap if it moved with that edge to HSE06's. The charge +1 is stable by only 0.05 eV, which is within this method's error, so it may not be stable at all. At a charge of −2 it has in effect become Au on S's site beside a vacancy of Au. No barrier to that change was calculated, so a plain vacancy may persist, with other levels. Only the nearest neighbours are listed, so longer bonds may be left out. HSE06 often makes so wide a gap too narrow, by a few tenths of an eV or, in the widest, by over 2 eV, so levels may lie further from one edge or both than is given, and one just inside the true gap may be missed. The edges' error also passes into the formation energies of charged states, and of those with a shallow or localised carrier."]}, "run_times": {"this_property": ["Our DFT code, r²SCAN single point, 2 runs (10 atoms): 11 s (36 k-points) and 11 s (144 k-points) on 4 vCPUs (AMD EPYC).", "Our DFT code, r²SCAN single point with band energies, 2 runs (10 atoms, 36 k-points): 9 s (bands at 19 k-points) and 16 s (bands at 49 k-points) on 4 vCPUs (AMD EPYC).", "Our DFT code, HSE06 single point with band energies (10 atoms, 75 k-points, bands at 2 k-points): 58 s on 16 vCPUs (AMD EPYC).", "Our DFT code, r²SCAN single point with band energies (10 atoms, 75 k-points, bands at 4 k-points): 7 s on 4 vCPUs (AMD EPYC).", "Our DFT code, r²SCAN DFPT Γ-point phonons, permittivity and Born charges with their ground state (10 atoms, 75 k-points, further k-points of its own for the field's response): 44 s on 16 vCPUs (AMD EPYC).", "pydefect, finite-size charge corrections, 24 runs: 2 to 3 s each on 4 vCPUs, summing to 49 s.", "Its runs, timed or not, include those on the perfect crystal, and any on an element, but not those behind its hull of competing phases."]}}